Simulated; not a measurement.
{"formula": "Ca3SeS2", "space_group": "P-3m1", "property": "surface energy and band edges", "of": {"face": "(1 0 -1 1)", "termination": "half a plane of Se, with Ca at 0.53 Å beneath it as cut"}, "method": {"name": "r²SCAN on a slab, with HSE06 for the band edges that are marked so", "program": "dft", "known_error": "In our tests on ten faces, ionisation energies were on average 0.4 eV off in HSE06 and 0.8 in r²SCAN, and up to 1.1 and 1.7 too low (MgO), and seven faces' affinities 0.3 and 0.4 eV off on average, and up to 0.9 and 1.2; the surface energy is untested."}, "notes": ["The band edges are the crystal's own, and leave out the face's states in the gap.", "The cut leaves half of one plane on each side, and a face that ends in a whole plane can have very different values.", "The cut breaks 9.2 Ca–S (2.86 to 2.87 Å) and 6.9 Ca–Se (2.93 Å) bonds per nm², for the two new faces together.", "The slab is bare and stoichiometric. A learned potential (PET-OMat) chose its cut and starting positions, from which r²SCAN relaxed it, with its middle held. A reconstruction may have been missed.", "The remaining notes are on the crystal's structure and ground state.", "The gap in r²SCAN is typically 20 to 30% too narrow, by our tests."], "structure": {"cell": {"a": 4.083, "c": 10.008}, "sites": [["Ca", "1a", 0, 0, 0], ["Ca", "2d", "1/3", "2/3", 0.3255], ["Se", "1b", 0, 0, 0.5], ["S", "2d", "1/3", "2/3", 0.8372]], "relaxed_in": "r²SCAN", "starting_structure": "a calculated one from the Open Quantum Materials Database", "slab": {"atoms": 84, "thickness_A": 23.3, "surface_cell": {"a": 8.17, "b": 10.81, "gamma": 79.1}}}, "values": {"surface_energy_J_per_m2": 0.76, "ionisation_energy_eV": 5.38, "electron_affinity_eV": 2.81, "ionisation_energy_hse06_eV": 5.68, "electron_affinity_hse06_eV": 2.58, "gap_at_face_eV": 2.3, "filled_surface_states_above_valence_top_eV": 0.27, "tensile_surface_stress_averaged_over_directions_N_per_m": 0.4, "outer_atoms_move_out_from_slab_middle_A": {"Se": 0.21}}, "ground_state": {"method": "r²SCAN", "program": "dft", "energy_above_hull_meV_per_atom": 7, "magnetic_order": "none"}, "notes_on_the_results": {"notes": ["Another cut of this face gives 0.78 J/m²."]}, "run_times": {"this_property": ["The learned potential PET-OMat, first guess at the structure, which DFT may not use (6 atoms): 11 s on 4 vCPUs (AMD EPYC).", "The learned potential PET-OMat, screening and relaxations of candidate slabs, 3 runs (at most 128 atoms): from 45 s (1 face) to 2.0 min (14 faces) on 16 vCPUs, summing to 3.7 min.", "r²SCAN relaxation in a fixed cell, 10 runs (cell with vacuum): from 27 s (30 atoms, 8 k-points, 4 steps) to 86 s (84 atoms, 4 k-points, 4 steps) on 16 vCPUs (Intel Xeon), summing to 8.0 min.", "r²SCAN single point, 8 runs: from 9 s (6 atoms, 70 k-points) to 77 s (30 atoms, 10 k-points, cell with vacuum) on 4 vCPUs (Intel Xeon), summing to 4.0 min.", "r²SCAN single point, 11 runs (cell with vacuum): from 10 s (48 atoms, 4 k-points) to 98 s (84 atoms, 6 k-points) on 16 vCPUs, summing to 8.2 min.", "r²SCAN single point with band energies, 5 runs (cell with vacuum): from 67 s (36 atoms, 10 k-points, bands at 21 k-points) to 2.9 min (84 atoms, 6 k-points, bands at 17 k-points) on 16 vCPUs (Intel Xeon), summing to 10 min.", "r²SCAN single point with band energies, 2 runs (6 atoms, bands at 1 k-point): 6 s (50 k-points) and 7 s (72 k-points) on 4 vCPUs (Intel Xeon).", "HSE06 single point (6 atoms, 72 k-points): 10 s on 16 vCPUs (AMD EPYC).", "HSE06 single point, 5 runs (cell with vacuum): from 37 s (30 atoms, 3 k-points) to 2.1 min (48 atoms, 4 k-points) on 16 vCPUs, summing to 6.5 min.", "Together these used 10 vCPU-hours.", "These runs were for 5 cuts of its faces together."]}}